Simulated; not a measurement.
{"series": "Guests making the same hops into vacancies of amorphous Ta₂N, in which only the guest changes", "guest": "Ga", "host": "amorphous Ta₂N", "what": "One Ga atom on a site of Ta, hopping into a vacancy of that site's element beside it. A real glass needn't diffuse by vacancies, which can close up, above all when it's warm.", "method": "Plane-wave PAW DFT in our DFT code, in neutral cells at the host's own lattice, with a Gaussian smearing of 0.1 eV and no vibrational terms. r²SCAN relaxed the atoms to about 0.025 eV/Å, and ran climbing-image elastic bands to 0.06, at the one k-point (¼, ¼, ¼) and without the program's default test that a top has only one unstable direction. Its energies are single points with a search for lower electronic states, on a shifted 2×2×2 mesh, with a smooth cutoff centred on 510 eV, and are extrapolated to no smearing. PBEsol and RPBE have the same structures, scaled to the host's volume in that functional, with no relaxation or search of their own, so a very low barrier can come out negative. They start from r²SCAN's state, or for a foreign guest from V to Ni afresh, with a moment on it.", "search": "The learned potential PET-MAD-S 1.6 tried 24 random vacancies, each with up to three of its nearest like atoms. 23 stayed open at both ends of a hop with a barrier, and each took its easiest such hop. r²SCAN ran 12 of them for the host's own atom, and these are among those that it confirmed. So they aren't a fair sample of all its sites, and probably favour that atom over a guest. A guest starts from that atom's band. The potential also relaxed three bowed paths for it, and r²SCAN ran the lowest that went another way, if that was about as low. Other neighbours' hops, and the vacancy's way back round the guest, weren't tried.", "definitions": "The substitution energy is that of exchanging a host atom for the guest, with both elements as reservoirs. It and the binding count from any lower state to which the host relaxed once its atom was put back (host_settled_by_eV). A vacancy's formation energy is against its own element too. The binding is positive where the guest makes the vacancy cheaper to form. The barrier is the path's top over its start. The activation over the host's own atom is the guest's barrier, less that atom's on the same hop and less the binding. An element's reference is its crystal, relaxed in each functional: orthorhombic (α) Ga; body-centred cubic Ta. A rate is (kT/h) exp(−barrier/kT), with that prefactor assumed, for a guest that is already at the start. It ignores the hop back, and so is no rate of diffusion. Neighbours lie within 0.45 Å of the sum of the two covalent radii. Charges and volumes are Bader's, and are null where the program warned of unstable basins at or beside the guest, and for Be, whose charges proved erratic. Moments are Hirshfeld's, and in a host that is otherwise no magnet a small one on the cell alone may be an artefact. atoms_near lists those within 3.6 Å of the guest, by their x, y and z from it in Å. band is at the one k-point, and gives each image's distance of the guest from its start in Å, and its energy in eV. Of the other bands, an unfinished one was usually stopped as too high, so its top is no saddle, and one to no well ends under 0.05 eV below its top. band's_warnings are the program's own codes. estimated_change_at_a_relaxed_volume_eV comes from the pressures and the bulk modulus, and isn't included in any value.", "lab_check": "This sort of host hasn't been checked. In metallic glasses, changes between guests in the main method's mean activation over the host's own atom missed those in measured activation energies of diffusion by 105% of their size.", "known_errors": "Sites differ, and one guest's barriers in one host scatter by a median 60% of their mean. A missed path leaves a barrier too high. Twice as many bowed paths from another seed moved 48 barriers by a mean of 0.000 eV (0.0% of their mean size). Going from the one k-point to the mesh moved 1309 barriers of voids and vacancies by a mean of 0.05 eV (5% of their mean size), and a 3×3×3 mesh then moved 16 voids' barriers by a mean of 0.02 eV (1% of their mean size). VASP's r²SCAN, on the same structures, differed from 23 barriers by a mean of 0.005 eV (0.5% of their mean size). The test of a top's order left 13 voids' barriers unchanged, 12 of them in metallic glasses. Three more, in trial cells of nitrides, gave no comparison, as the repeat found a lower start. No larger cell was tried.", "the_host": {"cells": "3 periodic cells with no surface, chosen from four or five for a low energy and no strong Bragg peak, though so small a cell can be partly ordered or demixed. Learned potentials quenched them from the melt (NEP89, under 1 GPa, at about 600 K/ps; PET-MAD-S 1.6 at about 3000 K/ps), with springs to keep hot anions from pairing. The learned PET-MAD-S 1.6 annealed each briefly and kept whichever of 460 or more local disturbances, swaps of unlike atoms among them, lowered it, and r²SCAN relaxed it to about zero stress. Such a glass can still settle further, and a deposited film can be more porous, less pure or crystalline.", "atoms_in_a_cell": {"N": 36, "Ta": 72}, "in_r²SCAN_without_spin": {"density_g_cm3": 14.87, "one_cell's_rough_bulk_modulus_GPa": 240, "states_at_the_Fermi_level_per_eV_and_atom": 0.42, "mean_Bader_charges_e": {"N": -1.76, "Ta": 0.88}}}, "over_the_hops": {"on_Ta_sites": {"substitution_energy_eV": {"count": 4, "mean": {"PBEsol": 1.58, "RPBE": 1.48}, "r²SCAN's_range": [0.05], "r²SCAN's_standard_error": 0.59, "methods'_agreement_beyond_0.05_eV": {"on_each_member's_sign": {"agree": 3, "disagree": 0, "too_close_to_tell": 1}, "on_each_pair's_order": {"agree": 5, "disagree": 0, "too_close_to_tell": 1}}}, "binding_to_the_vacancy_eV": {"count": 1, "mean": {"r²SCAN": 0.31, "PBEsol": 0.37, "RPBE": 0.38}, "methods'_agreement_beyond_0.05_eV": {"on_each_member's_sign": {"agree": 1, "disagree": 0}}}, "barrier_eV": {"count": 1, "mean": {"r²SCAN": 0.5, "PBEsol": 0.4, "RPBE": 0.41}, "methods'_agreement_beyond_0.05_eV": {"on_each_member's_sign": {"agree": 1, "disagree": 0}}}, "activation_over_the_host's_own_atom_eV": {"count": 1, "mean": {"r²SCAN": -0.53, "PBEsol": -0.56, "RPBE": -0.68}, "methods'_agreement_beyond_0.05_eV": {"on_each_member's_sign": {"agree": 1, "disagree": 0}}}}}, "hops": [{"hop": 1, "cell": 1, "between_sites_of": "Ta", "no_barrier": "The guest hardly rests at its start, as its path rises by under 0.05 eV, on the band or in the single points.", "no_binding": "The pair falls from its start with hardly any barrier, so that is no resting place.", "doubts": ["At the start, the guest lies over 1 Å from its place in the hop of the host's own atom."], "substitution_energy_eV": {"r²SCAN": 1.1, "PBEsol": 1.16, "RPBE": 1.05}, "barrier_of_the_host's_own_atom_eV": {"r²SCAN": 0.29, "PBEsol": 0.47, "RPBE": 0.35}, "vacancy's_formation_energy_with_no_guest_eV": {"r²SCAN": 2.66, "PBEsol": 2.77, "RPBE": 2.37}, "in_r²SCAN": {"with_no_vacancy": {"distance_from_the_site_Å": 0.9, "neighbours": {"N": {"count": 1, "shortest_Å": 2.12, "mean_Å": 2.12}, "Ta": {"count": 8, "shortest_Å": 2.62, "mean_Å": 2.87}}, "charge_e": -0.34, "volume_Å³": 16.7, "moment_μB": 0.0}, "at_the_start": {"neighbours": {"N": {"count": 1, "shortest_Å": 2.23, "mean_Å": 2.23}, "Ta": {"count": 6, "shortest_Å": 2.64, "mean_Å": 2.94}}, "charge_e": 0.01, "volume_Å³": 17.9, "moment_μB": 0.0, "atoms_near": "N 0.30 -0.60 -2.12; N 1.33 1.91 1.00; Ta -1.57 0.65 -2.02; Ta 2.70 0.39 0.29; N -0.30 -0.07 2.80; Ta 1.06 -1.48 2.21; Ta 0.81 2.76 -0.76; N -0.36 -2.66 1.28; Ta -2.03 -1.16 1.99; Ta 2.26 -1.65 -1.87; N -2.27 -1.35 -2.12; N 2.51 1.61 -1.60; Ta 1.22 1.34 2.87; Ta 1.24 0.94 -3.04; N -3.45 -0.35 0.77"}}}, {"hop": 2, "cell": 1, "between_sites_of": "Ta", "no_barrier": "From both sites the guest relaxed to within 1 Å of one place, so it makes no hop between them.", "no_binding": "The guest's places with and without the vacancy are 2.9 Å apart, so the difference between two sites would count as binding.", "doubts": ["At the start, the guest lies over 1 Å from its place in the hop of the host's own atom."], "substitution_energy_eV": {"PBEsol": 2.56, "RPBE": 2.39}, "barrier_of_the_host's_own_atom_eV": {"r²SCAN": 1.17, "PBEsol": 1.09, "RPBE": 1.15}, "vacancy's_formation_energy_with_no_guest_eV": {"PBEsol": 1.79, "RPBE": 1.34}, "in_r²SCAN": {"with_no_vacancy": {"distance_from_the_site_Å": 0.5, "neighbours": {"N": {"count": 3, "shortest_Å": 2.0, "mean_Å": 2.06}, "Ta": {"count": 7, "shortest_Å": 2.6, "mean_Å": 2.85}}, "charge_e": 0.7, "volume_Å³": 11.2, "moment_μB": 0.0}, "at_the_start": {"neighbours": {"N": {"count": 1, "shortest_Å": 2.16, "mean_Å": 2.16}, "Ta": {"count": 9, "shortest_Å": 2.64, "mean_Å": 3.01}}, "charge_e": -0.03, "volume_Å³": 17.0, "moment_μB": 0.0}}}, {"hop": 3, "cell": 2, "between_sites_of": "Ta", "barrier_eV": {"r²SCAN": 0.5, "PBEsol": 0.4, "RPBE": 0.41}, "end_over_start_eV": {"r²SCAN": 0.44, "PBEsol": 0.36, "RPBE": 0.38}, "substitution_energy_eV": {"r²SCAN": 0.05, "PBEsol": -0.02, "RPBE": 0.12}, "binding_to_the_vacancy_eV": {"r²SCAN": 0.31, "PBEsol": 0.37, "RPBE": 0.38}, "activation_over_the_host's_own_atom_eV": {"r²SCAN": -0.53, "PBEsol": -0.56, "RPBE": -0.68}, "barrier_of_the_host's_own_atom_eV": {"r²SCAN": 0.72, "PBEsol": 0.58, "RPBE": 0.71}, "vacancy's_formation_energy_with_no_guest_eV": {"r²SCAN": 1.71, "PBEsol": 1.98, "RPBE": 1.4}, "log10_of_the_hop's_rate_per_s": {"100 °C": {"r²SCAN": 6.1, "PBEsol": 7.5, "RPBE": 7.3, "spread": 1.4}, "400 °C": {"r²SCAN": 9.4, "PBEsol": 10.2, "RPBE": 10.1, "spread": 0.8}}, "in_r²SCAN": {"with_no_vacancy": {"distance_from_the_site_Å": 0.1, "neighbours": {"N": {"count": 1, "shortest_Å": 2.27, "mean_Å": 2.27}, "Ta": {"count": 9, "shortest_Å": 2.67, "mean_Å": 2.9}}, "charge_e": -0.49, "volume_Å³": 17.3, "moment_μB": 0.0}, "at_the_start": {"neighbours": {"Ta": {"count": 7, "shortest_Å": 2.83, "mean_Å": 2.96}}, "charge_e": -0.33, "volume_Å³": 20.3, "moment_μB": 0.0, "atoms_near": "N 1.19 -1.46 -1.50; N -0.74 2.43 1.00; Ta -0.33 2.47 -1.33; Ta -2.35 -1.62 0.25; Ta -0.42 -1.21 2.57; Ta 2.47 0.34 -1.42; Ta 1.38 -2.55 0.19; N -1.93 -1.72 -1.75; Ta -2.83 1.19 0.86; Ta -2.43 0.32 -2.03; N -2.38 2.15 -0.98; Ta 0.27 -0.88 -3.28; N 0.30 0.59 3.43"}, "at_the_top": {"neighbours": {"Ta": {"count": 7, "shortest_Å": 2.66, "mean_Å": 3.02}}, "charge_e": -0.28, "volume_Å³": 20.3, "moment_μB": 0.0, "atoms_near": "Ta 1.47 0.14 -2.21; Ta -1.49 -1.36 1.92; N 0.17 -1.65 -2.25; Ta 0.30 -2.77 -0.57; N -1.83 2.24 0.29; N -0.80 0.48 2.80; Ta 2.74 -1.44 0.25; Ta 1.16 -0.46 2.90; N 1.92 2.49 0.42; Ta -0.06 3.11 0.88; Ta -1.38 2.31 -2.00"}, "moving_most_across_the_top": "the guest", "at_the_end": {"neighbours": {"Ta": {"count": 6, "shortest_Å": 2.67, "mean_Å": 2.87}}, "charge_e": -0.38, "volume_Å³": 20.1, "moment_μB": 0.0}, "jump_Å": 1.79, "neighbours_left_behind": 4, "other_atoms_that_moved_over_1_Å": [], "band": [[0.0, 0.0], [0.2, 0.04], [0.5, 0.21], [0.8, 0.37], [1.0, 0.5], [1.3, 0.56], [1.5, 0.54], [1.8, 0.51]], "other_bands'_tops_eV": ["0.56"], "moved_with_spin": false, "rise_in_the_cell's_pressure_from_start_to_top_GPa": 0.01, "estimated_change_at_a_relaxed_volume_eV": {"barrier": 0.0}}}, {"hop": 4, "cell": 3, "between_sites_of": "Ta", "no_barrier": "From both sites the guest relaxed to within 1 Å of one place, so it makes no hop between them.", "no_binding": "The guest's places with and without the vacancy are 2.9 Å apart, so the difference between two sites would count as binding.", "doubts": ["At the start, the guest lies over 1 Å from its place in the hop of the host's own atom."], "substitution_energy_eV": {"r²SCAN": 2.45, "PBEsol": 2.6, "RPBE": 2.38}, "barrier_of_the_host's_own_atom_eV": {"r²SCAN": 0.5, "PBEsol": 0.61, "RPBE": 0.48}, "vacancy's_formation_energy_with_no_guest_eV": {"PBEsol": 2.78, "RPBE": 2.59}, "in_r²SCAN": {"with_no_vacancy": {"distance_from_the_site_Å": 0.2, "neighbours": {"N": {"count": 5, "shortest_Å": 2.05, "mean_Å": 2.21}, "Ta": {"count": 7, "shortest_Å": 2.6, "mean_Å": 2.93}}, "charge_e": 1.04, "volume_Å³": 10.4, "moment_μB": 0.0}, "at_the_start": {"neighbours": {"Ta": {"count": 10, "shortest_Å": 2.73, "mean_Å": 2.92}}, "charge_e": -0.51, "volume_Å³": 17.7, "moment_μB": 0.0}}}], "run_times": ["r²SCAN relaxations and elastic bands in our DFT code, for a hop into a vacancy, 4 runs (107 atoms): 40 to 65 s each on one H200.", "searches for lower electronic states, and single points in r²SCAN, PBEsol and RPBE, in our DFT code, 6 runs (107 to 108 atoms): 59 to 171 s each on one H200.", "a search for paths on the learned potential PET-MAD-S 1.6, 4 runs (107 atoms): 52 to 575 s each on 4 vCPUs (AMD EPYC).", "r²SCAN relaxations and elastic bands in our DFT code, for a hop into a vacancy, 4 runs (107 atoms): 690 to 1,771 s each on 16 vCPUs (AMD EPYC, AMD EPYC 9755, Intel Xeon).", "searches for lower electronic states, and single points in r²SCAN, PBEsol and RPBE, in our DFT code, 8 runs (107 to 108 atoms): 1,984 to 8,775 s each on 16 vCPUs (AMD EPYC 9755, Intel Xeon).", "r²SCAN relaxations in our DFT code, of a guest on the host's site, 4 runs (108 atoms): 212 to 324 s each on 8 vCPUs (AMD EPYC).", "r²SCAN relaxation of an element's crystal in our DFT code, 2 runs (1 to 4 atoms): 11 to 23 s each on 8 vCPUs (AMD EPYC).", "PBEsol relaxation of an element's crystal in our DFT code, 2 runs (1 to 4 atoms): 8 to 18 s each on 8 vCPUs (AMD EPYC).", "RPBE relaxation of an element's crystal in our DFT code, 2 runs (1 to 4 atoms): 9 to 18 s each on 8 vCPUs (AMD EPYC).", "searches for lower electronic states, and single points in r²SCAN, PBEsol and RPBE, in our DFT code (108 atoms): 56 s on one H100."]}